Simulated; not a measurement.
{"formula": "K2MgHf2Se6", "space_group": "C2/m", "property": "effective masses", "method": {"name": "r²SCAN+rVV10 without spin–orbit coupling or phonons, as the bare bands' conductivity masses, averaged over each edge's carriers at 300 K", "program": "The DFT code and BoltzTraP2 26.3.1", "known_error": "In our tests against HSE06 with spin–orbit coupling, r²SCAN's mean masses were 8% off for the electrons of 12 semiconductors and 13% off for the holes of nine, which were mostly too light."}, "notes": ["A carrier's mass is the harmonic mean over directions.", "The distance to the next band is the least at one k-point, among the states within 0.1 eV of the edge.", "Coordinates of k are in the reciprocal axes of the conventional cell.", "The remaining notes are on the crystal's structure and ground state.", "The gap in r²SCAN+rVV10 is typically 20 to 30% too narrow, by our tests.", "With spin–orbit coupling a gap in r²SCAN+rVV10 is usually too narrow, so it needn't be nearer the real one than the gap without."], "values": {"electron_mass_mₑ": 0.74, "electron_masses_by_direction_mₑ": {"along b": 0.5, "at 5° from a": 0.62, "at 5° from the normal to the ab plane": 2.3}, "electron_density_of_states_mass_mₑ": 1.8, "effective_density_of_conduction_states_at_300_K_per_cm3": 5.9e+19, "conduction_bottom_at": "zone-boundary point k = (0, 1, 0)", "distance_to_the_next_conduction_band_eV": 0.22, "hole_mass_mₑ": 0.64, "hole_masses_by_direction_mₑ": {"along b": 0.41, "along a": 0.45, "normal to the ab plane": 12}, "hole_density_of_states_mass_mₑ": 1.7, "effective_density_of_valence_states_at_300_K_per_cm3": 5.4e+19, "valence_top_at": "Γ", "distance_to_the_next_valence_band_eV": 0.0}, "structure": {"cell": {"a": 6.705, "b": 11.631, "c": 8.008, "beta": 105.83}, "sites": [["K", "4g", 0, 0.1638, 0], ["Mg", "2c", 0, 0, 0.5], ["Hf", "4h", 0, 0.333, 0.5], ["Se", "4i", 0.2799, 0, 0.3034], ["Se", "8j", 0.2349, 0.1699, 0.696]], "relaxed_in": "r²SCAN+rVV10", "starting_structure": "a calculated one from the Alexandria database"}, "ground_state": {"method": "r²SCAN+rVV10", "program": "dft", "energy_above_hull_meV_per_atom": 0, "magnetic_order": "none"}, "notes_on_the_results": {"notes": ["Two bands meet at the valence top, to within 5 meV."]}, "run_times": {"this_property": ["r²SCAN+rVV10 single point with band energies, 6 runs (11 atoms, 30 k-points): from 6 s (bands at 41 k-points) to 19 s (bands at 320 k-points) on 16 vCPUs (AMD EPYC), summing to 82 s.", "BoltzTraP2, band interpolation and Boltzmann transport (11 atoms, 5 bands, 614 irreducible k-points): 26 s on 4 vCPUs (AMD EPYC).", "Together these used 24 vCPU-minutes."]}}